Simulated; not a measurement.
{"formula": "MgS", "space_group": "R3m", "property": "point defect", "of": {"defect": "Cu on Mg's site", "site": ["Mg", "3a", 0, 0, 0]}, "method": {"name": "r²SCAN supercell at one k-point, searched from several starting structures in PBEsol, corrected for its size, and set against HSE06's band edges", "program": "VASP 6.6.1, with our DFT code for the band edges and the permittivity, and pydefect 0.10.1 for the correction", "known_error": "Twenty-nine levels of Ti to Cu, nearly all in tetrahedral semiconductors, were 0.2 eV from measured ones on average, but both in gaps of over 3.5 eV were 0.8 too high; formation energies were 0.5 eV off for Schottky and Frenkel pairs, nearly all in halides, and a like calculation of neutral oxygen vacancies was 0.8 eV off."}, "notes": ["Each charge's spin was chosen at a k-point that splits degenerate levels, and in PBEsol unless another came close there, so a higher one may be the true one. Only the nearest neighbours are listed, so longer bonds may be left out.", "The remaining notes are on the crystal's structure and ground state.", "The gap in r²SCAN is typically 20 to 30% too narrow, by our tests."], "caution": "Some of these results are doubtful; see the notes after them.", "structure": {"cell": {"a": 4.019, "c": 29.198}, "sites": [["Mg", "3a", 0, 0, 0], ["Mg", "3a", 0, 0, 0.2217], ["Mg", "3a", 0, 0, 0.4442], ["S", "3a", 0, 0, 0.084], ["S", "3a", 0, 0, 0.306], ["S", "3a", 0, 0, 0.5282]], "relaxed_in": "r²SCAN", "starting_structure": "a calculated one from the Alexandria database"}, "values": {"stable_charges": null, "transition_levels": null, "formation_energy_with_fermi_level_at_valence_band_top_eV": null, "formation_energy_with_fermi_level_in_mid_gap_eV": null}, "ground_state": {"method": "r²SCAN", "program": "our DFT code", "energy_above_hull_meV_per_atom": 26, "magnetic_order": "none"}, "notes_on_the_results": {"notes": ["Charges from +3 to −3 were calculated, in a supercell of 48 atoms whose images lie 10.6 Å apart. There, at one mean-value k-point, away from Γ, VASP relaxed 26 defect structures with PBEsol, and then, with r²SCAN, the best at each charge that the defect held. A relaxation stops, often at its first step in the second functional, once it is predicted to gain under 4 meV more in the first or 8 meV in the second, and that gain is counted. One that runs out of steps may have up to 50 meV left. The size correction (after Kumagai and Oba) uses a static permittivity of 6.2 to 6.5 by axis. Of three sites it is on the one that is lowest at a charge of −1, by 0.02 and 0.04 eV in PBEsol. Its other charges were started only there, and on another site its levels may differ.", "The band edges are HSE06's, by our DFT code, 4.5 eV apart. Aligned by the mean electrostatic potential, HSE06's valence-band top lies 0.44 eV below r²SCAN's, and its conduction-band bottom 0.04 eV below r²SCAN's, whose gap is 4.13 eV with the supercell's settings. Unless it is said below, a deep level stays put while those edges move, so its depth changes by that edge's shift.", "The defect's levels aren't settled, since at a charge of +2 the whole cell rearranged. Started from the same rearrangement, the perfect supercell gains nothing that matters in PBEsol, so the rearrangement is the defect's own, and reaches too far for this cell.", "The study goes on without counting those runs of the defect, so none of the numbers below is settled. As the Fermi level rises through the gap, the defect's charge goes from +1 to 0, then −1. (+1/0) lies 0.62 eV above the valence-band top and 3.91 eV below the conduction-band bottom. (0/−1) lies 2.04 eV above the valence-band top and 2.49 eV below the conduction-band bottom. A missing state could only deepen the acceptor level.", "At a charge of −1, it has 4 S at 2.37 Å, where Mg had 4 S at 2.45 Å. At a charge of 0, with one unpaired electron and 59% of the atoms' spin on one Cu, it has 4 S at 2.34 Å, where Mg had 4 S at 2.45 Å. At a charge of +1, with two unpaired electrons and 40% of the atoms' spin on one Cu, it has 4 S at 2.30 Å, where Mg had 4 S at 2.45 Å.", "Formation energy, not settled: 0.72 eV with the Fermi level in mid-gap (0.33 eV at the valence-band top and −1.55 eV at the conduction-band bottom), under the conditions of growth that favour the defect most, with chemical potentials, counted from the elements at 0 K, of −0.20 eV for Cu and −2.93 eV for Mg, in equilibrium with solid CuS from the Materials Project. Where the energy is below zero, the defect would form until it had moved the Fermi level.", "At a charge of 0 the defect can capture an electron from the conduction-band bottom, which frees 2.49 eV. Its luminescence isn't settled, since its levels aren't, so these numbers are only for information. The atoms then move, by 1.6 amu^½ Å in mass-weighted distance, and give 0.39 eV to phonons, so the emission peaks at 2.11 eV. Of that relaxation, 0.19 eV is the correction for the cell's size, mostly for the ions' polarisation beyond it. The motion and its forces are only those within the cell. By the forces that set off that motion, the phonons' mean energy is 40 meV, and so the Huang–Rhys factor is 9.7. That makes the band 0.29 eV wide at half its height in the cold, and 0.36 eV at 300 K. The two states' parabolas cross 2.9 eV up, which is the classical barrier to capture without light. Any error in HSE06's gap passes into these energies.", "At a charge of +2 and +1 at least one starting structure didn't settle, or rearranged the whole cell, and is left out. Where Cu has a partly filled d or f shell, its levels are less sure, since r²SCAN misplaces such a shell.", "These further numbers aren't settled. Another state at a charge of +2 isn't counted, since the whole cell rearranged. If it is counted, then by r²SCAN's own states, at +3, +2, +1, 0 and −1, (+2/+1) lies 0.04 eV above the valence-band top.", "The remaining notes are on the crystal's structure and ground state.", "The crystal lies 26 meV per atom above another structure of this formula, a measured one (COD 9008672) in space group Fm-3m."]}, "run_times": {"this_property": ["Our DFT code, r²SCAN single point (6 atoms, 100 k-points): 4 s on 4 vCPUs (AMD EPYC).", "Our DFT code, HSE06 single point with band energies (6 atoms, 49 k-points, bands at 1 k-point): 17 s on 16 vCPUs (AMD EPYC).", "Our DFT code, r²SCAN single point with band energies (6 atoms, 147 k-points, bands at 4 k-points): 5 s on 4 vCPUs (AMD EPYC).", "Our DFT code, r²SCAN DFPT Γ-point phonons, permittivity and Born charges with their ground state (6 atoms, 100 k-points, further k-points of its own for the field's response): 11 s on 16 vCPUs (AMD EPYC).", "pydefect, finite-size charge corrections, 31 runs: 2 to 3 s each on 4 vCPUs (AMD EPYC), summing to 66 s.", "Its runs, timed or not, include those on the perfect crystal, and any on an element, but not those behind its hull of competing phases."]}}